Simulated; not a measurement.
{"compound": "Ga(BH4)(Me)2", "formula": "C2H10BGa", "g_per_mol": 114.6, "ligands_with_charges_guessed_from_their_bond_lengths": {"BH4": "[BH4-], bound by 1 B and 2 H", "Me": "[CH3-], bound by 1 C"}, "crystal": "The start is a measured structure (at 220 K, Konietzny et al., 2001, doi:10.1039/b007026m; COD 7010214). As it's used here, it's in P2_12_12_1 and is made of molecules, with 4 C2H10BGa in a primitive cell.", "method": "Plane-wave PAW DFT in VASP 6.6.1, at 520 eV, without spin–orbit coupling. rev-vdW-DF2 relaxed the crystal, with its cell and in its starting symmetry unless a mode at Γ proved clearly unstable, and the free molecule. r²SCAN-D4, r²SCAN+rVV10 and, in all but the dearest crystals, PBE0-D4 are single points on those structures. The compound is taken to stay this crystal and to evaporate whole: melting, other crystal forms, the loss of a ligand and decomposition weren't calculated, so a value doesn't show that it can be sublimed. Each molecule is in a cube that keeps it over 9 Å from its images, with a dipole correction. The crystal's k-mesh is 3×2×2 for its energies, in a primitive cell of 6.2×7.4×11.4 Å. PBE0's exact exchange is cut off at 7 Å in both phases. No larger or smaller molecule was tried in the vapour. Every method shares rev-vdW-DF2's harmonic vibrations. The crystal has no thermal expansion or disorder, which overstates the entropy of sublimation and the pressure. The gas is ideal, with one conformer and any mirror image. Above its melting point the real pressure is the liquid's, which is lower. The vibrations come from finite differences, of 0.015 Å in the gas and 0.015 Å in the crystal, in a cell of 224 atoms at one k-point, with Phonopy and no dipole–dipole correction. Imaginary modes count as real, and none as under 8 cm⁻¹. By our own approximation, each group that can turn has a weak further spring, so that its entropy tends to a free rotor's and doesn't grow without limit.", "known_errors": ["In a check against measurements, rev-vdW-DF2 met our marks for enthalpies and temperatures, but missed our mark for changes between like compounds. They're mostly halides, carbonyls, cyclopentadienyls and β-diketonates, with no amide or alkoxide. Some vibrations, single points and gases' shapes were redone after its first scores.", "On 69 measured crystals the enthalpy's mean error was 13% in rev-vdW-DF2, 13% in r²SCAN-D4, 19% in r²SCAN+rVV10 and 11% in PBE0-D4, with biases of +8%, +3%, +17% and +3%. Part of that is the measurements', as two of one compound differ by 13% on average, in the 39 that have several. In rev-vdW-DF2 the change between 92 like pairs was off by 14 kJ/mol (81% of its mean size), with the right sign in 40 of the 53 changes of 10 kJ/mol or more.", "On 29, the kelvins at which a measured pressure is reached were off by 8%, 12%, 8% and 12%, in that order of methods, and the pressures by a mean 1.0, 1.6, 1.0 and 1.7 powers of ten. For the 16 metal-organics, hypothetical packings included, log10 of the calculated pressure over the measured one averaged +1.2, +1.9, +0.1 and +2.4, and 9 M(acac)3's entropies of sublimation were 12 to 20% too high, which r²SCAN+rVV10's high enthalpies offset.", "Hypothetical packings were off by 24% in 25 enthalpies and 15% in 6 temperatures, in rev-vdW-DF2. The worst temperature, ZrBr4's, was off by -44%.", "A second DFT program, our DFT code, repeated 44 early crystals' static energies on the same structures. It differed by a mean 1.5% in r²SCAN+rVV10, but was always lower in rev-vdW-DF2: by 4 to 7% for compounds with carbon, and by up to 18% for halides.", "In small crystals, 680 eV (six tested) or finer grids (five) moved the static energies by 0.6% at most. Another 3 Å on the least vacuum and the mesh's least repeat (eleven) moved them by up to 0.3%, or 2% in SbI3. A larger cell for the vibrations moved six crystals' entropies by up to 1.6%, and their lowest optical modes by up to 7%, but in 39 whose first cell had forces of over 0.04 eV/Å it moved the entropy by up to 6%, and in 17 of those a low mode by 10 to 58%. ", "For a random 30 early molecules of over 35 atoms, a longer search of the gas's shapes, from another seed, gained at most 0.6 kJ/mol (0.3% of the static energy). "], "spin": {"net_unpaired_electrons": "0", "about": "No other spin of the crystal's own molecule was calculated."}, "sublimation": [{"change": "Ga(BH4)(Me)2, crystal → Ga(BH4)(Me)2, gas", "static_energy_kJ_per_mol": {"rev-vdW-DF2": 64.0, "r²SCAN-D4": 62.6, "r²SCAN+rVV10": 65.5, "PBE0-D4": 67.3, "range": "4.7 kJ/mol, 7% of their mean size"}, "enthalpy_at_298_K_kJ_per_mol": {"rev-vdW-DF2": 57.7, "r²SCAN-D4": 56.3, "r²SCAN+rVV10": 59.2, "PBE0-D4": 61.0, "range": "4.7 kJ/mol, 8% of their mean size"}, "entropy_at_298_K_and_1_bar_J_per_mol_K": 184, "zero_point_change_kJ_per_mol": -4.7}], "vapour_pressure_over_the_crystal": {"°C": [-75, -25, 25], "log10_Pa": {"r²SCAN-D4": [-0.3, 2.8, 4.8], "r²SCAN+rVV10": [-1.1, 2.1, 4.3], "PBE0-D4": [-1.5, 1.8, 3.9]}, "K_at_which_it_is_133_Pa_(1_Torr)": {"rev-vdW-DF2": 242, "r²SCAN-D4": 236, "r²SCAN+rVV10": 248, "PBE0-D4": 255, "range": "19 K, 8% of their mean size"}}, "parts_of_the_first_static_energy_kJ_per_mol": {"parting_the_rigid_molecules_in_rev-vdW-DF2": 73.3, "their_relaxing_in_the_gas_in_rev-vdW-DF2": -9.2, "the_D4_term_of_r²SCAN-D4": 29.7, "the_D4_term_of_PBE0-D4": 57.1}, "in_rev-vdW-DF2": {"mean_bonds_Å": {"measured": {"Ga–C": 1.925, "Ga–B": 2.269}, "relaxed_crystal": {"Ga–C": 1.952, "Ga–B": 2.295}, "gas": {"Ga–C": 1.955, "Ga–B": 2.228}}, "crystal": {"density_g_per_cm3": 1.466, "short_contacts_between_molecules_Å": {"C···B": 3.44, "C···H": 2.94, "H···H": 2.38, "Ga···B": 3.34}, "lowest_optical_modes_at_Γ_cm-1": "20 34 38 43 44 51 61 66 75 78 88 97", "space_group": "P2_12_12_1", "hall_symbol": "P 2ac 2ab", "cell_Å_and_degrees": [6.199, 7.371, 11.37, 90.0, 90.0, 90.0], "fractional_sites": "Ga 0.8773 0.5780 0.1231; C 0.6034 0.5953 0.2071; C 0.0651 0.4036 0.0442; B 0.0285 0.8621 0.1240; H 0.6326 0.6545 0.2943; H 0.5316 0.4601 0.2186; H 0.4909 0.6821 0.1579; H 0.2214 0.4003 0.0900; H 0.9925 0.2675 0.0468; H 0.0927 0.4439 0.9524; H 0.1944 0.9030 0.0735; H 0.9369 0.9837 0.1762; H 0.8994 0.8055 0.0470; H 0.0766 0.7406 0.1970"}, "gas": {"Ga(BH4)(Me)2": {"search": "The learned potential OrbMol-v2 relaxed 16 shaken starts, with any groups turned, and no other isomer tried. DFT relaxed the shape that it has in the crystal's start, and the potential's lowest. They ended within 0.3 kJ/mol.", "ligand_atoms_at_bonding_distance": "Ga has 1 B and 2 C and 2 H", "dipole_D": 2.72, "symmetry_within_0.3_Å": {"symmetry_number": 2}, "lowest_modes_cm-1": "43 54 111 135 142 306 337 438 530 593 665 682", "structure_Å": "Ga -0.025 -0.028 -0.062; C -1.398 1.071 -0.915; C 0.804 -1.731 -0.544; B 0.750 0.833 1.841; H -1.595 1.974 -0.322; H -2.332 0.500 -1.018; H -1.074 1.368 -1.923; H 1.548 -2.026 0.206; H 0.039 -2.518 -0.619; H 1.297 -1.649 -1.524; H 1.600 0.247 2.460; H 0.316 1.880 2.244; H 1.230 1.055 0.671; H -0.250 0.033 1.735"}}}, "run_times": ["r²SCAN single point on a molecule, to choose its spin, in VASP (14 atoms): 37 s on 16 vCPUs (AMD EPYC).", "rev-vdW-DF2 relaxation of a crystal and its cell in VASP (56 atoms): 164 s on 16 vCPUs (AMD EPYC).", "rev-vdW-DF2 force constants of a crystal by finite differences in VASP, 2 runs (224 atoms): 2,291 to 2,981 s each on 32 vCPUs (AMD EPYC).", "phonons and free energies from the force constants, in Phonopy (56 atoms): 3 s on 4 vCPUs (Intel Xeon).", "single points on a crystal, up to r²SCAN+rVV10, in VASP (56 atoms): 119 s on 16 vCPUs (AMD EPYC).", "single points on a crystal, up to PBE0, in VASP (56 atoms): 628 s on 16 vCPUs (AMD EPYC).", "rev-vdW-DF2 single point on a molecule in its crystal's shape, in VASP (14 atoms): 97 s on 16 vCPUs (AMD EPYC).", "a search of a molecule's shapes, with the learned potential OrbMol-v2 (14 atoms): 23 s on 8 vCPUs (AMD EPYC).", "rev-vdW-DF2 relaxation of a molecule in VASP, 2 runs (14 atoms): 154 to 481 s each on 16 vCPUs (AMD EPYC).", "rev-vdW-DF2 force constants of a molecule by finite differences in VASP (14 atoms): 1,180 s on 16 vCPUs (AMD EPYC).", "single points on a molecule, up to r²SCAN+rVV10, in VASP (14 atoms): 223 s on 16 vCPUs (AMD EPYC).", "single points on a molecule, up to PBE0, in VASP (14 atoms): 63 s on 16 vCPUs (AMD EPYC)."]}